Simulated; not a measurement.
{"formula": "Y2MgAg", "space_group": "Fm-3m", "property": "plasma frequency and Fermi velocity", "method": {"name": "r²SCAN", "program": "The DFT code and BoltzTraP2 26.3.1", "known_error": "In our tests on 28 metals, its plasma frequencies missed the measured ones by 13% in the median and were mostly too high, most of all in the magnets Fe and FeSn, at 1.7 and 2.6 times the measured."}, "notes": ["BoltzTraP2 interpolated the bands from 172 irreducible k-points. The sums over the Fermi surface are at 300 K, without spin–orbit coupling. The plasma frequency is Drude's, unscreened. All electrons are taken to have one mean free path λ, which isn't calculated. Correlations that make electrons heavier are left out."], "caution": "The crystal's structure or ground state is in some doubt; see the notes after the results.", "values": {"plasma_frequency_eV": 3.9, "rms_fermi_velocity_1e5_m_per_s": 3.98, "resistivity_times_mean_free_path_1e-16_ohm_m2": 13.6}, "structure": {"cell": {"a": 7.431}, "sites": [["Y", "8c", 0.25, 0.25, 0.25], ["Mg", "4a", 0, 0, 0], ["Ag", "4b", 0.5, 0.5, 0.5]], "relaxed_in": "r²SCAN", "starting_structure": "a calculated one from the Alexandria database"}, "ground_state": {"method": "r²SCAN", "program": "dft", "energy_above_hull_meV_per_atom": 62, "magnetic_order": "none"}, "notes_on_the_results": {"notes": ["On their own k-mesh, these sums have 0.95 states per eV and atom at the Fermi level.", "The remaining notes are on the crystal's structure and ground state.", "Another structure of this formula, one from Alexandria in space group P4/mmm, lies 48 meV per atom below the crystal."]}, "run_times": {"this_property": ["r²SCAN single point with band energies, 5 runs (4 atoms, 432 k-points): from 6 s (bands at 73 k-points) to 25 s (bands at 320 k-points) on 4 vCPUs (Intel Xeon), summing to 60 s.", "BoltzTraP2, band interpolation and Boltzmann transport, 3 runs (4 atoms, 5 bands): from 8 s (35 irreducible k-points) to 9 s (172 irreducible k-points) on 4 vCPUs (AMD EPYC), summing to 25 s.", "Together these used 5.7 vCPU-minutes."]}}